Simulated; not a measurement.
{"formula": "LaCu2", "space_group": "P6/mmm", "property": "relaxed structure and ground state", "method": {"name": "rVV10", "program": "VASP 6.6.1", "in_general": "The crystal is relaxed with density functional theory in VASP, a plane-wave PAW code, using rVV10, a nonlocal van der Waals functional, with spin. DFT starts from a learned potential's guess (PET-MAD or PET-OMat) where that lies near the starting structure, and from the starting structure too where the guess goes far. A few collinear magnetic orders are tried wherever a moment survives, and the relaxation keeps the starting symmetry unless such an order lowers it. All this is at 0 K, for perfectly ordered crystals, without zero-point energy, spin–orbit coupling or a Hubbard U. VASP gives the energies, forces and stresses, and our own optimiser moves the atoms and the cell, with the stress corrected for the finite cutoff."}, "values": {"volume_Å3_per_atom": 21.31, "density_g_per_cm3": 6.91, "formation_energy_eV_per_atom": -0.257, "band_gap_eV": 0.0, "magnetic_order": "none"}, "structure": {"cell": {"a": 4.369, "c": 3.869}, "sites": [["La", "1a", 0, 0, 0], ["Cu", "2d", "1/3", "2/3", 0.5]], "relaxed_in": "rVV10", "starting_structure": "a measured one from the Crystallography Open Database", "before_relaxation": {"space_group": "P6/mmm", "cell": {"a": 4.345, "c": 3.819}, "sites": [["La", "1a", 0, 0, 0], ["Cu", "2d", "1/3", "2/3", 0.5]]}}, "measured": ["Measured at an unlisted temperature: a = 4.345 Å and c = 3.819 Å (Cirafici and Palenzona, Journal of the Less-Common Metals 53, 199, 1977; COD 1524225). The relaxed volume is 2.4% larger."], "notes_on_the_results": {"notes": ["Relaxed LaCu₂: space group P6/mmm, 3 atoms in the primitive cell, 21.31 Å³ per atom, 6.91 g/cm³", "Neighbours: La has 12 Cu at 3.18 Å and 2 La at 3.87 Å. Cu has 3 Cu at 2.52 Å and 6 La at 3.18 Å.", "Formation energy: −0.257 eV per atom, from double hcp La (space group P6_3/mmc) and fcc Cu (space group Fm-3m).", "Magnetism: no moments. No lower state came from starting with parallel spins.", "Band gap (rVV10): none, so it is a metal. The density of states at the Fermi level, averaged over about 0.1 eV, is 0.66 per eV per atom."]}, "run_times": {"this_calculation": ["VASP, rVV10 single point, 3 runs (3 atoms, light settings): from 18 s (8×8×8 k-mesh) to 27 s (8×8×8 k-mesh, spin-polarised) on 16 vCPUs, summing to 65 s.", "The learned potential PET-OMat, finite-difference Hessian to precondition DFT's relaxation, 2 runs (3 atoms): 11 to 13 s each on 4 vCPUs (AMD EPYC).", "VASP, rVV10 relaxation, 2 runs (3 atoms, 3 steps): 74 s (392 k-points) and 2.8 min (2,016 k-points) on 16 vCPUs.", "VASP, rVV10 single point with band energies (3 atoms, 810 k-points, bands at 152 k-points): 42 s on 16 vCPUs (Intel Xeon).", "Together these used 95 vCPU-minutes."]}}